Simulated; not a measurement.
{"formula": "Li5ScSn6", "space_group": "P2/m", "property": "relaxed structure and formation energy", "method": {"name": "r²SCAN", "program": "dft", "known_error": "On alloys and other crystals with few anions or none in our tests, it missed measured formation enthalpies by 0.05 eV per atom and volumes by 1.5% on average. Its competing phases and elements may have used any of our builds. Put on one zero, their energies agreed within 0.13 meV per atom in nine of ten, but about one magnetic run in fifty ended in another state."}, "notes": ["A learned potential took the relaxation's first steps, and DFT finished it. No distortion of lower symmetry was looked for, except any that an order of spins or orbitals brings, so the crystal may be unstable against one.", "The values with spin–orbit coupling rest on a further run, with no atom moved. All the others leave it out.", "The hull is built from a list of measured and predicted phases of these elements, in the same method. Most of those were relaxed by a learned potential and then loosely by DFT, which in a few left the potential's cell as it was.", "In our tests the cohesive energies of 22 transition metals missed by 0.4 eV per atom on average, and a compound carries its elements' errors in proportion.", "The states at the Fermi level are averaged over about 0.1 eV.", "A label such as Li1 counts that element's sites, in the structure's order.", "Our list of phases has no other structure of this formula, so none was compared.", "r²SCAN puts grey tin, the reference for Sn, about 0.1 eV per atom too far below white tin, the metal (against the real difference in Mehl et al., arXiv:2010.07168). So a metal's formation energy can be about 0.1 eV too high for each Sn atom, as our fit to measured intermetallics also finds, with a wide scatter. That changes its energy above the hull only where elemental Sn is a competing phase."], "values": {"formation_energy_eV_per_atom": -0.38, "energy_above_hull_meV_per_atom": 15, "cohesive_energy_eV_per_atom": 3.0, "band_gap_eV": 0.0, "states_at_fermi_level_per_eV_per_atom": 0.28, "unenhanced_sommerfeld_coefficient_mJ_per_K2_per_mol_of_atoms": 0.67, "density_g_per_cm3": 5.27, "volume_Å3_per_atom": 20.8, "magnetic_order": "none", "formation_energy_with_spin_orbit_eV_per_atom": -0.38, "band_gap_with_spin_orbit_eV": 0.0, "states_at_fermi_level_with_spin_orbit_per_eV_per_atom": 0.29, "dimensions_of_bonding": 3, "is_polar": false, "nearest_neighbours_Å": {"Li–Sn": 2.94, "Sc–Sn": 3.08}, "neighbours": {"Li1": "8 Sn (4 at 2.99 and 4 at 3.03 Å), 2 Li at 3.20 Å and 2 Sc at 3.28 Å", "Li2": "8 Sn (2 at 2.94, 4 at 2.99 and 2 at 3.10 Å) and 4 Li (1 at 2.97, 1 at 3.20 and 2 at 3.28 Å)", "Li3": "8 Sn at 3.03 to 3.08 Å, 3 Li (1 at 3.14 and 2 at 3.28 Å) and 1 Sc at 3.20 Å", "Sc": "8 Sn (4 at 3.08 and 4 at 3.09 Å) and 4 Li (2 at 3.20 and 2 at 3.28 Å)", "Sn1": "6 Li (4 at 2.99 and 2 at 3.03 Å), 2 Sc at 3.09 Å and 4 Sn (1 at 3.10, 2 at 3.29 and 1 at 3.46 Å)", "Sn2": "7 Li at 2.94 to 3.10 Å, 4 Sn at 3.01 to 3.36 Å and 1 Sc at 3.08 Å [anticuboctahedron]"}, "lowest_mixture_of_other_formulas": [{"formula": "LiSn", "space_group": "I4_1/amd", "share_of_atoms": 0.5, "formation_energy_eV_per_atom": -0.329, "structure_is_from": "the Materials Project"}, {"formula": "Li2ScSn3", "space_group": "Cmmm", "share_of_atoms": 0.5, "formation_energy_eV_per_atom": -0.461, "structure_is_by_analogy": true}], "energy_above_that_mixture_meV_per_atom": 15}, "structure": {"cell": {"a": 5.122, "b": 6.555, "c": 7.788, "beta": 107.36}, "sites": [["Li", "1a", 0, 0, 0], ["Li", "2m", 0.2394, 0, 0.6646], ["Li", "2n", 0.256, 0.5, 0.6722], ["Sc", "1b", 0, 0.5, 0], ["Sn", "2j", 0.5, 0.2363, 0], ["Sn", "4o", 0.2455, 0.2436, 0.3414]], "relaxed_in": "r²SCAN", "before_relaxation": {"source": "a calculated one from the Alexandria database", "space_group": "P2/m", "cell": {"a": 5.057, "b": 6.707, "c": 7.776, "beta": 107.43}, "sites": [["Li", "1a", 0, 0, 0], ["Li", "2m", 0.2528, 0, 0.6605], ["Li", "2n", 0.2744, 0.5, 0.6743], ["Sc", "1b", 0, 0.5, 0], ["Sn", "2j", 0.5, 0.2341, 0], ["Sn", "4o", 0.2304, 0.2457, 0.3417]]}}, "notes_on_the_results": {"notes": ["The formation energy is relative to bcc Li, hcp Sc (ferromagnetic in r²SCAN, unlike the real metal; the moments lower that metal by about 40 meV per Sc atom) and grey Sn.", "The relaxed crystal is itself among the listed phases, one from Alexandria.", "No lower state came from starting with parallel or opposed spins."]}, "run_times": {"relaxation_and_ground_state": ["The learned potential PET-MAD, first guess at the structure, which DFT may not use (12 atoms): 19 s on 4 vCPUs (AMD EPYC).", "r²SCAN single point, 5 runs (12 atoms): from 9 s (144 k-points, light settings) to 18 s (150 k-points, light settings) on 4 vCPUs (Intel Xeon), summing to 64 s.", "r²SCAN single point, 7 runs: from 5 s (12 atoms, 150 k-points, spin-polarised, light settings) to 23 s (24 atoms, 72 k-points, spin-polarised, light settings) on 16 vCPUs, summing to 83 s.", "r²SCAN relaxation, 2 runs (12 atoms, 5 steps): 17 s (144 k-points) and 2.5 min (350 k-points) on 16 vCPUs (Intel Xeon).", "r²SCAN single point with band energies (12 atoms, 180 k-points, bands at 273 k-points): 17 s on 16 vCPUs (Intel Xeon).", "r²SCAN single point with density of states (12 atoms, 72 k-points, 576-point k-mesh for the density of states): 14 s on 16 vCPUs (Intel Xeon).", "r²SCAN+SOC single point with density of states (12 atoms, 72 k-points, 576-point k-mesh for the density of states): 39 s on 16 vCPUs (Intel Xeon).", "Together these used 90 vCPU-minutes."]}}